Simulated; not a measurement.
{"formula": "BaSr2AlO", "space_group": "P4/mmm", "property": "orbital make-up of the electronic states", "method": {"name": "r²SCAN+rVV10, with Löwdin's projections of the states", "program": "our DFT code", "known_error": "In our tests on 61 crystals, our DFT code and VASP agreed within 0.05 eV on a centre and 1 point on a share nine times in ten, but another choice of orbitals often changes a share by 10 to 60% of itself, and typically moves a centre by 0.1 eV, or by 0.3 for an early metal's d and 0.7 for a metal's p."}, "notes": ["Our DFT code projects the states on free atoms' orbitals, made orthogonal by Löwdin's method, and our own script averages over energy, so counts and shares are approximate.", "A shell's centre is the mean energy of the middle 80% of its filled states, over all its element's atoms, and its marks are the means around their 10% and 90% points. Its count includes its share of the bonds, so a formally empty shell has one too.", "What a shell has below the lowest energy that is counted, as in the 2s bands of N, O and F, is left out, so its count can be short.", "Energies are from the Fermi level, and states are counted down to −12 eV, or −17 for Ba 5p. A shell may have gaps between its marks, so its centre is a mean and needn't be a level. Weight in a distant band can pull a mark far out, and the centre too.", "Densities of states are of both spins, and are converged to about 5%, except beside narrow peaks and in dips. Those at the Fermi level are averaged over about 0.1 eV, so beside a steep edge they take in its tail.", "The rest of the states lies in shells that aren't named, such as most elements' outer s, or in no orbital, as between the atoms. Most metals' empty p shells aren't projected on, so their neighbours' counts and shares take in part of that weight.", "The empty d shells of Ba and Sr are projected on for the shares, and not for the counts.", "The d shells of Ba and Sr are wide enough to take in part of the neighbours' states, so their weight at the Fermi level can be too high.", "These states are calculated without spin–orbit coupling, which would split Ba 5p.", "The remaining notes are on the crystal's structure and ground state.", "r²SCAN+rVV10 can give a metal moments that are too large, or that the real one lacks, and can choose the wrong order."], "caution": "The crystal's structure or ground state is in some doubt; see the notes after the results.", "structure": {"cell": {"a": 5.139, "c": 5.48}, "sites": [["Ba", "1a", 0, 0, 0], ["Sr", "2e", 0, 0.5, 0.5], ["Al", "1c", 0.5, 0.5, 0], ["O", "1b", 0, 0, 0.5]], "relaxed_in": "r²SCAN+rVV10", "starting_structure": "a calculated one from the Alexandria database"}, "values": {"filled_shells": {"Ba 5p": {"electrons_per_atom": 5.9, "centre_eV": -13.68, "lower_mark_eV": -13.8, "upper_mark_eV": -13.4}, "Al 3p": {"electrons_per_atom": 3.3, "centre_eV": -0.72, "lower_mark_eV": -1.5, "upper_mark_eV": -0.2}, "O 2p": {"electrons_per_atom": 5.4, "centre_eV": -3.94, "lower_mark_eV": -4.5, "upper_mark_eV": -3.3}}, "states_at_the_fermi_level_per_eV_per_atom": 0.46, "mean_states_per_eV_per_atom_in_ranges_from_the_fermi_level": {"−1.5 to 0 eV": 0.61, "−0.3 to 0 eV": 0.61, "0 to 0.3 eV": 0.45, "0 to 1.5 eV": 0.36}, "shares_at_the_fermi_level_percent": {"Al 3p": 47, "Ba 5d": 23, "Sr 4d": 22, "the rest": 7}, "states_at_the_fermi_level_per_eV_per_atom_of_its_element": {"Ba 5d": 0.54, "Sr 4d": 0.26, "Al 3p": 1.07, "O 2p": 0.006}}, "ground_state": {"method": "r²SCAN+rVV10", "program": "our DFT code", "energy_above_hull_meV_per_atom": 58, "magnetic_order": "antiferromagnetic"}, "notes_on_the_results": {"notes": ["Within 1.5 eV of the Fermi level the density of states, per eV and atom and averaged over about 0.1 eV, is highest (0.85) at the upper end of that range. Within 1.5 eV of the Fermi level it is lowest (0.10) at +0.60 eV.", "The remaining notes are on the crystal's structure and ground state.", "In its magnetic order, a distortion strains the crystal by up to 0.8%, which is averaged out in the structure that is given."]}, "run_times": {"this_property": ["Our DFT code, r²SCAN+rVV10 single point with density of states, 2 runs (20 atoms, 147 k-points, 624-point k-mesh for the density of states, spin-polarised): 4.2 to 4.8 min each on 16 vCPUs (AMD EPYC).", "Of these, the runs added for the analysis of the shells (methods run: r²SCAN+rVV10) used 67 vCPU-minutes.", "Of these, the runs added for the analysis of the Fermi level (methods run: r²SCAN+rVV10) used 76 vCPU-minutes.", "A calculation may also rest on runs that weren't added for it."]}}